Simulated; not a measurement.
{"step": "Ga–H + HF → Ga–F + H₂", "site": "a dangling bond on Ga, backed by three As", "place": "1.2 Å into the In₀.₅Ga₀.₅As from interface 1, the upper (110) face of In₀.₅Ga₀.₅As under Al₂O₃", "stack": "Al₂O₃ on In₀.₅Ga₀.₅As(110)", "series": ["a molecule that takes the H off one passivated site (at H110, a dangling bond on Ga, backed by three As) in a stack of Al₂O₃ on In₀.₅Ga₀.₅As(110), by the molecule", "the step X–H + HF → X–F + H₂ (X is the site's own atom), at the dangling bonds in a stack of Al₂O₃ on In₀.₅Ga₀.₅As(110)"], "model": "The clean cell has 262 atoms and is 11.8 × 12.5 Å in the plane. It repeats 18 Å of In₀.₅Ga₀.₅As and 12 Å of amorphous Al₂O₃, with no vacuum. The cell is a periodic stack of 18 Å of In₀.₅Ga₀.₅As(110), at its own r²SCAN lattice in the plane, and 12 Å of amorphous Al₂O₃, of about 3.2 g/cm³. The alloy is ordered, with In and Ga in alternate (110) planes, and Ga in the outer ones. The channel's two faces have 8 Ga–O, 4 As–Al, 2 Ga–H and 2 As–H bonds. The film has just enough oxygen to close every shell. The learned potentials NEP89 and PET-MAD melted the film and cooled it over about 110 ps, with restraints that kept the faces' chosen bonds, the layers and a small dipole, and kept it from crystallising. It was chosen from several such quenches for a clean gap and a weak field in the channel, in r²SCAN. r²SCAN made and undid 12 defects in it, to let it settle, and relaxed its atoms and its period. A real interface has many local structures, and this is only one model. Its faces' As was allowed to bond to the film's metal but not to O, which sets a large dipole. Six As and two Ga atoms there are threefold. In HSE06 the film's bands, and probably its defects' levels with them, lie 1.5 eV lower against the channel than on a cation-terminated (001) face, and the barrier for electrons is 1.2 eV in place of 2.8. Measured barriers are nearer the latter.", "method": "Plane-wave PAW DFT in our DFT code, with waves that fade out about a cutoff of 510 eV and end at 561, the one k-point (¼, ¼, ¼) and 0.01 eV of Gaussian smearing. A model of springs sketched routes for this step, with its possible partners and the sides from which they meet. A learned potential followed those, and proposed 3 routes. The meta-GGA r²SCAN took a single point at each one's top, and relaxed the ends of the lowest 1, with all atoms free in a fixed lattice. It ran a climbing-image nudged elastic band of five inner images on 1 of them. The screened hybrid HSE06 then relaxed that route's ends and band again. The values in the double range-separated hybrid HISS are single points on HSE06's structures. The values in r²SCAN+rVV10 and the GGA RPBE are single points on r²SCAN's structures. The periodic images of each stage's fitted dipole are removed by this study's own model of layered dielectrics. Every functional's start, top and end were solved with a search for lower electronic states. This is one step at one site of one model, and another mechanism can be lower. The energies have no vibrations, tunnelling or temperature.", "known_errors": "Against 10 measured activation energies of H₂'s reaction with dangling bonds and of the H's loss, with zero-point terms, HSE06 was 0.35 eV off on average (16% of their size). That missed our marks, but beat predicting no change between like cases. The others' mean misses were: HISS 0.36 eV (17%), r²SCAN 0.39 eV (18%). At the Si and Ge of a channel, its barriers counted from H₂ in the gas were on average 0.33 eV too low (21%), and its energies to free an H atom 0.48 eV too high (18%). Some of the measured barriers count from H₂ dissolved in the oxide, which could move that first error by 0.1 eV (6%) either way. Those are all in Si, SiGe, SiC or SiO₂, and no other material's, passivant's or step's energy was checked. In 162 cases drawn at random, a wider search from another seed found a top over 0.1 eV lower in r²SCAN for 11, by up to 1.05 eV (65% of its barrier). In 124 cases, VASP's r²SCAN barrier on the same structures differed by 0.01 eV on average (0.9%). A site alone was relaxed once from the clean stack's structure, with no search for lower forms. ", "notes": ["In HSE06 the start lies under 0.03 eV below the top, and so is hardly a minimum.", "In r²SCAN the start reacted as it relaxed, so it was relaxed again with Ga100–F264 and H263–H265 held apart, at about a learned potential's distance. It is no minimum, and energies that count from it depend on that distance.", "In r²SCAN the program warned that the band's barrier is doubtful.", "In r²SCAN no point of the path is higher than its start, which stands for the top."], "conventions": "The reaction energy is the end's less the start's. Each is this route's own local minimum, with the reactants or the products side by side, and their lowest form can lie well under it. Atoms keep their numbers in the clean stack, but for added ones and the site's own H, which follow those, and z runs across the layers. Each near atom is given in one periodic image, so a bond may cross the cell's edge. An IAO charge is an atom's charge in our DFT code's intrinsic atomic orbitals.", "bonds_in_HSE06": {"broken": ["Ga100–H263", "F264–H265"], "formed": ["Ga100–F264", "H263–H265"]}, "barrier_eV": {"HSE06": 0.0, "HISS": 0.01, "RPBE": 0.0}, "reverse_barrier_eV": {"HSE06": 0.73, "HISS": 0.79, "RPBE": 0.76}, "reaction_energy_eV": {"HSE06": -0.73, "HISS": -0.79, "RPBE": -0.76}, "agreement_of_the_functionals": {"spread_of_the_barrier": "0.01 eV, where HSE06's barrier is 0.00 eV", "all_give_the_reaction_energy_one_sign": true}, "paths": {"HSE06": {"distance_along_it_angstrom": [0.0, 0.19, 0.96, 1.77, 2.6, 3.43, 4.27], "uncorrected_energy_eV": [0.0, 0.0, -0.12, -0.24, -0.47, -0.68, -0.73], "lengths_angstrom": {"Ga100–H263": [1.68, 1.7, 1.96, 2.15, 2.35, 2.5, 2.48], "Ga100–F264": [3.11, 3.12, 3.22, 3.02, 2.68, 2.21, 2.1], "H263–H265": [1.12, 1.01, 0.78, 0.76, 0.75, 0.75, 0.75], "F264–H265": [1.04, 1.12, 1.64, 1.85, 2.06, 2.34, 2.57]}}}, "rates": {"about": "Estimates as (kT/h) exp(−barrier/kT), with any zero-point term above, and with no entropy or tunnelling. They are for atoms that already lie as at that end, so the supply of a reactant isn't in them. A barrier under 0.15 eV has none, nor has a path with no top between its ends, or an end that is held or that lies over a dip. The isotope ratio is from the harmonic partition functions of the modes above. An error of 0.1 eV is a factor of 18 at 125 °C, and of 6 at 400 °C.", "reverse at 125 °C": {"log10_per_second": {"HSE06": 3.4, "HISS": 2.6}, "spread_in_decades": 0.8}, "reverse at 400 °C": {"log10_per_second": {"HSE06": 7.5, "HISS": 7.1}, "spread_in_decades": 0.4}}, "electrons_in_HSE06": {"gap of In₀.₅Ga₀.₅As, eV": 0.52, "start": {"iao_charges": {"H263": -0.19, "F264": -0.43, "H265": 0.37, "Ga100": 0.12}}, "top": {"iao_charges": {"H263": -0.17, "F264": -0.46, "H265": 0.33, "Ga100": 0.15}}, "end": {"iao_charges": {"H263": 0.0, "F264": -0.53, "H265": 0.04, "Ga100": 0.33}}}, "ends_in_HSE06": {"start": [{"atom": "H263", "bonds_angstrom": {"Ga100": 1.682}}, {"atom": "F264", "bonds_angstrom": {"H265": 1.037, "Al210": 1.993}, "bond_angles_degrees": [96.8]}, {"atom": "H265", "bonds_angstrom": {"F264": 1.037}}, {"atom": "Ga100", "bonds_angstrom": {"H263": 1.682, "As102": 2.436, "As89": 2.454, "As99": 2.507}, "bond_angles_degrees": [89.3, 101.3, 104.5, 110.0, 110.1, 134.2]}], "end": [{"atom": "H263", "bonds_angstrom": {"H265": 0.748}}, {"atom": "F264", "bonds_angstrom": {"Al210": 1.847, "Ga100": 2.099}, "bond_angles_degrees": [147.5]}, {"atom": "H265", "bonds_angstrom": {"H263": 0.748}}, {"atom": "Ga100", "bonds_angstrom": {"F264": 2.099, "As89": 2.412, "As99": 2.453, "As102": 2.483}, "bond_angles_degrees": [95.5, 96.9, 102.2, 111.8, 120.5, 125.6]}]}, "near_atoms_in_HSE06_angstrom": {"start": {"H265": [0.07, 0.07, 0.0], "H263": [-0.64, -0.8, -0.03], "F264": [0.72, 0.8, 0.35], "Ga100": [-1.49, -0.46, -1.44], "Al210": [0.77, 0.19, 2.24], "O203": [1.05, -1.48, 1.61], "O244": [-0.94, 0.78, 2.3], "As89": [0.34, -0.21, -3.06], "Al204": [-0.27, -2.63, 1.58], "Al153": [-2.04, 2.07], "As99": [-2.57, 1.76, -1.02], "O217": [2.26, 1.07, 2.24], "Al172": [-2.22, -0.4, 2.61], "O109": [-0.78, 3.41, 0.92], "O124": [-1.84, -2.13, 2.36], "In94": [2.04, 1.87, -2.62], "O231": [-3.34, 0.64, 1.79], "As102": [-3.04, -2.26, -0.9], "O111": [-3.86, 0.36], "Al163": [2.91, -2.06, 1.67], "As105": [3.67, 1.9, -0.52], "In96": [1.82, -2.37, -2.91], "As108": [3.41, -2.45, -0.79], "Al125": [2.25, 2.66, 2.85], "Ga101": [-1.59, -4.15, -1.28], "Ga78": [-1.03, -0.26, -5.11], "As86": [0.19, -4.41, -2.98]}, "top, those over 0.1 Å from the start": {}, "end, those over 0.1 Å from the start": {"H265": [0.83, -2.0, -0.59], "H263": [0.18, -2.13, -0.93], "F264": [0.21, 0.37, 0.19], "Ga100": [-1.1, -0.06, -1.38], "Al210": [0.64, 0.14, 1.98], "O203": [0.99, -1.59, 1.62], "As89": [0.55, -0.08, -3.14], "Al204": [-0.33, -2.73, 1.69], "As99": [-2.53, 1.91, -1.04], "O217": [2.11, 1.05, 2.08], "In94": [2.15, 2.0, -2.66], "As102": [-2.64, -1.92, -0.82], "O111": [-0.69, -3.94, 0.46], "In96": [1.95, -2.3, -2.99], "Al125": [2.15, 2.6, 2.8], "Ga101": [-1.52, -4.07, -1.25], "Ga78": [-0.95, -0.16, -5.12], "As86": [0.27, -4.32, -2.97]}}, "run_times": ["r²SCAN relaxation in our DFT code (262 atoms): 150 s on 16 vCPUs (AMD EPYC).", "r²SCAN single point with a search for lower states in our DFT code, 3 runs (262 to 264 atoms): 126 to 267 s each on 32 vCPUs (AMD EPYC, AMD EPYC 9755).", "sketches of the reaction's routes from a model of springs: 4 s on 2 vCPUs (AMD EPYC).", "searches for saddles and their ends with a learned potential, and not DFT (264 atoms): 72 s on one shared H100.", "r²SCAN single point in our DFT code, 3 runs (264 atoms): 74 to 292 s each on 16 vCPUs (AMD EPYC, Intel Xeon).", "r²SCAN relaxation of a reaction's end in our DFT code, 4 runs (262 to 264 atoms): 261 to 555 s each on 16 vCPUs (AMD EPYC, Intel Xeon).", "r²SCAN elastic band in our DFT code (264 atoms): 492 s on 32 vCPUs (AMD EPYC).", "r²SCAN single point with a search for lower states in our DFT code (262 atoms): 16 s on one H100.", "HSE06 relaxation in our DFT code (262 atoms): 30 s on one H200.", "HSE06 single point with a search for lower states in our DFT code (262 atoms): 59 s on one H200.", "HSE06 relaxation of a reaction's end in our DFT code, 2 runs (264 atoms): 380 to 1,089 s each on 32 vCPUs (AMD EPYC, Intel Xeon).", "HSE06 elastic band in our DFT code (264 atoms): 137 s on one H100.", "HSE06 single point with a search for lower states in our DFT code, 4 runs (262 to 264 atoms): 56 to 57 s each on one H100.", "HSE06 relaxation of a reaction's end in our DFT code (262 atoms): 25 s on one H100.", "HISS single point with a search for lower states in our DFT code, 5 runs (262 to 264 atoms): 72 to 85 s each on one H100.", "RPBE single point with a search for lower states in our DFT code, 3 runs (262 to 264 atoms): 121 to 272 s each on 32 vCPUs (AMD EPYC, Intel Xeon).", "RPBE single point with a search for lower states in our DFT code (262 atoms): 14 s on one H100.", "r²SCAN+rVV10 single point with a search for lower states in our DFT code, 3 runs (262 to 264 atoms): 119 to 502 s each on 32 vCPUs (AMD EPYC, AMD EPYC 9755, Intel Xeon).", "r²SCAN+rVV10 single point with a search for lower states in our DFT code (262 atoms): 16 s on one H100.", "r²SCAN displacements of hydrogen in our DFT code, 2 runs (264 atoms): 824 to 2,333 s each on 16 vCPUs (Intel Xeon)."]}